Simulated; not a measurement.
{"material": "amorphous Al₉₀Si₁₀ oxynitride with 27% N", "nominal_atomic_percent": {"Al": 38.04, "N": 15.59, "O": 42.14, "Si": 4.23}, "how_its_cells_were_made": "The learned potential PET-MAD-S 1.6 cooled 6 melts of about 98 atoms (starting temperature 3500 to 4000 K) at 77 to 87 K/ps, with its pressure corrected to DFT's, to 45% of their starting temperature, and then to 300 K in a few ps. VASP, in r²SCAN+rVV10 without spin, then relaxed each glass's atoms and volume at 0 K. Springs kept the hot anions from pairing. So fast a quench leaves more disorder than a real glass has, and the composition may really crystallise or unmix.", "cell": "Number 3 of 6. One cell's values scatter about the glass's.", "atoms_in_the_cell": {"Al": 37, "N": 15, "O": 41, "Si": 4}, "structure": {"method": "A learned potential's quench, last relaxed in r²SCAN+rVV10 by our DFT code.", "cubic_cell_side_angstrom": 10.306, "positions_angstrom": {"Al": [[7.45, 6.23, 10.24], [10.02, 0.63, 4.86], [5.88, 7.66, 4.6], [9.45, 0.64, 7.81], [5.01, 10.23, 7.19], [6.1, 2.8, 8.22], [2.5, 6.33, 8.47], [4.85, 5.28, 6.53], [10.1, 4.63, 0.79], [0.97, 7.91, 4.33], [5.17, 5.34, 9.38], [5.98, 3.27, 1.33], [6.09, 8.47, 1.29], [1.88, 10.03, 6.71], [2.71, 5.12, 0.98], [7.19, 9.12, 8.96], [0.73, 8.63, 9.17], [7.54, 9.24, 5.87], [1.13, 2.72, 6.49], [5.27, 0.82, 0.13], [8.87, 9.36, 0.52], [6.65, 4.54, 4.66], [3.73, 7.86, 2.54], [5.43, 5.72, 2.22], [7.71, 1.69, 5.09], [3.41, 0.88, 1.91], [8.89, 3.64, 7.02], [7.54, 0.93, 2.23], [0.59, 5.65, 6.02], [5.07, 0.23, 4.19], [8.53, 2.17, 9.97], [9.58, 3.77, 3.97], [7.26, 6.59, 7.17], [3.8, 9.14, 9.55], [8.72, 6.8, 3.94], [1.04, 2.57, 1.51], [0.63, 9.77, 2.26]], "N": [[1.11, 5.93, 0.75], [5.87, 7.41, 2.75], [6.28, 6.1, 5.69], [6.08, 5.06, 0.62], [5.7, 9.48, 5.61], [7.54, 8.09, 0.21], [8.51, 0.29, 9.37], [0.95, 5.58, 7.84], [0.04, 3.94, 5.63], [1.8, 8.11, 2.65], [0.32, 8.81, 0.64], [8.6, 0.42, 6.1], [8.95, 5.3, 9.91], [3.67, 6.54, 7.05], [5.52, 9.84, 8.93]], "O": [[3.68, 5.96, 2.18], [1.94, 6.23, 4.97], [9.64, 7.09, 2.49], [2.49, 3.41, 1.16], [0.14, 9.52, 4.0], [0.07, 3.83, 2.43], [5.28, 4.31, 7.95], [4.86, 3.9, 5.39], [7.62, 2.42, 1.25], [2.01, 8.55, 5.75], [7.5, 3.29, 5.77], [2.4, 8.06, 9.05], [6.41, 6.45, 8.72], [8.68, 5.48, 7.32], [1.17, 1.05, 5.74], [2.83, 2.96, 6.71], [4.05, 7.55, 4.47], [5.3, 1.78, 6.96], [6.69, 1.05, 3.81], [10.14, 2.79, 0.2], [9.76, 7.6, 8.63], [7.84, 2.93, 8.41], [1.59, 1.0, 2.17], [4.83, 1.92, 1.77], [9.97, 6.97, 5.19], [9.16, 1.98, 4.03], [9.07, 0.09, 1.97], [6.41, 10.24, 1.3], [4.41, 8.2, 0.69], [8.31, 5.06, 3.95], [3.33, 10.15, 7.58], [5.69, 2.4, 9.84], [10.1, 2.32, 7.62], [4.07, 9.82, 2.92], [0.61, 9.92, 7.94], [7.58, 8.34, 7.38], [7.71, 8.11, 4.55], [3.52, 0.32, 0.22], [3.47, 5.48, 9.68], [3.97, 1.45, 4.78], [5.98, 4.21, 3.03]], "Si": [[4.16, 2.54, 5.93], [9.79, 5.98, 8.6], [0.69, 7.32, 1.56], [3.04, 7.2, 5.67]]}}, "density": {"method": "The volume that VASP's r²SCAN+rVV10 gave after the learned potential's quench.", "known_error": "It was 4% from the measured density (root mean square) in 45 oxide glasses and dense films.", "g_per_cm3": 3.0}, "thermal_conductivity": {"method": "Calculated by the harmonic theory of Allen and Feldman, in r²SCAN+rVV10 without spin, by our plane-wave PAW DFT code. That relaxed the cell's atoms again at its volume, to 0.003 eV/Å, and found its force constants by perturbation theory, at 500 eV and Γ. They were interpolated to 4×4×4 wavevectors, with the long-ranged forces of the Born charges. A mode's diffusivity sums its couplings to the others by the heat flux, and we gave that sum's delta function a Gaussian's standard deviation of 1.7 meV, which is four spacings of the lower half of the modes. The modes have Bose–Einstein statistics, and the structure is frozen at every temperature. Anharmonicity, the long free paths of sound waves, any electrons' heat and a film's interfaces are left out.", "known_error": "It usually reads low, and it failed its check on films. For about 55 bulk oxide glasses at room temperature, it gave a median 0.8 of the measured value, and 0.65 to 1.1 for eight in ten. About a quarter of those were measured as diffusivities, which we multiplied by our own heat capacities. For 19 oxide and nitride films the median was 0.8 too, but that range was 0.5 to 1.6, and it predicted the changes between one laboratory's films no better than assuming none. In–Zn and In–Ga–Zn oxides read 0.45 to 0.75, and no oxide of Hf or Zr could be checked. Other temperatures are nearly unchecked, and the cold values can be much lower still, as Si₃N₄'s was at 100 K.", "cautions": ["Some of these results are doubtful; see the notes after them."], "at_300_k_w_per_m_k": 1.39, "along_x_y_and_z_at_300_k_w_per_m_k": [1.48, 1.38, 1.33], "by_temperature_w_per_m_k": {"100 K": 0.528, "150 K": 0.842, "200 K": 1.08, "250 K": 1.26, "300 K": 1.39, "400 K": 1.56, "500 K": 1.66, "600 K": 1.73}, "notes_on_the_results": {"cautions": ["In this cell, halving or doubling the Gaussian changes the value at 100 K by 13%."]}}, "dielectric_response": {"method": "Perturbation theory in r²SCAN+rVV10 by our DFT code, on a shifted 2×2×2 mesh, with the ions' part from the harmonic modes at Γ. One soft mode can dominate that part in a cell.", "known_error": "These weren't themselves checked against measurements. In 356 oxide cells both constants were a median 2% above those of a method in VASP, whose static constant erred by about 25% against measured oxides. That one was 1.6 to 1.8 times too high for five of nine films with much La or Zr, and only 0.4 to 0.6 of the four highest measured constants, those of Nb₂O₅, SrTa₂O₆, LaLuO₃ and a bismuth borate.", "electronic_dielectric_constant": 3.08, "static_dielectric_constant": 7.73, "mean_born_charges_e": {"Al": 2.68, "N": -2.2, "O": -1.91, "Si": 2.99}}, "run_times": ["r²SCAN+rVV10 relaxation, perturbation theory with a field and Allen–Feldman sums in our DFT code (97 atoms): 302 s on 16 vCPUs (AMD EPYC)."]}